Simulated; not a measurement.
{"formula": "YAl3", "space_group": "P6_3/mmc", "property": "relaxed structure and ground state", "method": {"name": "rev-vdW-DF2", "program": "VASP 6.6.1", "in_general": "The crystal is relaxed with density functional theory in VASP, a plane-wave PAW code, using rev-vdW-DF2, a nonlocal van der Waals functional, with spin. DFT starts from a learned potential's guess (PET-MAD or PET-OMat) where that lies near the starting structure, and from the starting structure too where the guess goes far. A few collinear magnetic orders are tried wherever a moment survives, and the relaxation keeps the starting symmetry unless such an order lowers it. All this is at 0 K, for perfectly ordered crystals, without zero-point energy, spin–orbit coupling or a Hubbard U. VASP gives the energies, forces and stresses, and our own optimiser moves the atoms and the cell, with the stress corrected for the finite cutoff."}, "structure": {"cell": {"a": 6.293, "c": 4.562}, "sites": [["Y", "2c", "1/3", "2/3", 0.25], ["Al", "6h", 0.8531, 0.7062, 0.25]], "relaxed_in": "rev-vdW-DF2", "starting_structure": "a calculated one from the Materials Project", "before_relaxation": {"space_group": "P6_3/mmc", "cell": {"a": 6.266, "c": 4.595}, "sites": [["Y", "2c", "1/3", "2/3", 0.25], ["Al", "6h", 0.8548, 0.7096, 0.25]]}}, "values": {"volume_Å3_per_atom": 19.56, "density_g_per_cm3": 3.6, "formation_energy_eV_per_atom": -0.463, "band_gap_eV": 0.0, "magnetic_order": "none"}, "notes_on_the_results": {"notes": ["Relaxed YAl₃: space group P6_3/mmc, 8 atoms in the primitive cell, 19.56 Å³ per atom, 3.60 g/cm³", "Neighbours: Y has 12 Al (6 at 3.05 and 6 at 3.15 Å) [anticuboctahedron]. Al has 6 Al (2 at 2.77 and 4 at 2.79 Å) and 4 Y (2 at 3.05 and 2 at 3.15 Å).", "Formation energy: −0.463 eV per atom, from hcp Y (space group P6_3/mmc) and fcc Al (space group Fm-3m).", "Magnetism: no moments survive from a start with parallel spins.", "Band gap (rev-vdW-DF2): none, so it is a metal. The density of states at the Fermi level, averaged over about 0.1 eV, is 0.34 per eV per atom."]}, "run_times": {"this_calculation": ["VASP, rev-vdW-DF2 single point, 2 runs (8 atoms): 37 s (36 k-points, spin-polarised, light settings) and 46 s (441 k-points) on 16 vCPUs.", "The learned potential PET-OMat, finite-difference Hessian to precondition DFT's relaxation, 2 runs (8 atoms): 8 to 11 s each on 4 vCPUs (AMD EPYC).", "VASP, rev-vdW-DF2 relaxation, 2 runs (8 atoms, 4 steps): 96 s (175 k-points) and 2.2 min (441 k-points) on 16 vCPUs.", "VASP, rev-vdW-DF2 single point with band energies (8 atoms, 441 k-points, bands at 96 k-points): 63 s on 16 vCPUs (Intel Xeon).", "Together these used 1.7 vCPU-hours."]}}